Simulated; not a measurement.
{"formula": "Fe2Ti3Sb(PO4)6", "space_group": "P1", "property": "band gap", "method": {"name": "HSE06, without phonons or spin–orbit coupling, but for the values that name the coupling", "program": "dft", "known_error": "In our tests on 44 magnetic insulators of 3d metals, HSE06 missed the measured gap, mostly an edge of absorption, by 0.7 eV on average, and was usually too wide."}, "notes": ["The least direct gap is taken within one spin.", "HSE06 can hold up moments and open a false gap in a compound that is really a metal, as many with one d electron or a mixed valence are.", "That is with the moments along c, and is only an estimate, since a magnet's band edges may be other states in the two methods.", "Coordinates of k are in the reciprocal axes of the conventional cell.", "The remaining notes are on the crystal's structure and ground state.", "r²SCAN+U can choose the wrong magnetic order, or give one to a crystal that really has none.", "With a U, an order of the d orbitals can distort a crystal far more than it really does."], "caution": "Some of these results are doubtful; see the notes after them.", "structure": {"cell": {"a": 8.404, "b": 8.476, "c": 8.479, "alpha": 61.98, "beta": 62.28, "gamma": 62.31}, "sites": [["Fe", "1a", 0, 0, 0], ["Fe", "1a", 0.497, 0.5015, 0.4952], ["Ti", "1a", 0.3453, 0.344, 0.3447], ["Ti", "1a", 0.6479, 0.6482, 0.6517], ["Ti", "1a", 0.855, 0.8592, 0.8555], ["Sb", "1a", 0.1482, 0.151, 0.1557], ["P", "1a", 0.0551, 0.7431, 0.4581], ["P", "1a", 0.2468, 0.5566, 0.9307], ["P", "1a", 0.4521, 0.053, 0.7459], ["P", "1a", 0.5566, 0.9298, 0.2494], ["P", "1a", 0.7439, 0.4536, 0.0544], ["P", "1a", 0.9262, 0.2514, 0.5541], ["O", "1a", 0.0304, 0.8044, 0.6116], ["O", "1a", 0.0542, 0.9038, 0.2666], ["O", "1a", 0.0924, 0.7459, 0.9411], ["O", "1a", 0.1008, 0.3199, 0.4685], ["O", "1a", 0.1817, 0.4228, 0.9234], ["O", "1a", 0.2451, 0.5808, 0.4288], ["O", "1a", 0.2592, 0.0551, 0.9058], ["O", "1a", 0.3138, 0.4742, 0.105], ["O", "1a", 0.4102, 0.5909, 0.7451], ["O", "1a", 0.4228, 0.2385, 0.5805], ["O", "1a", 0.4256, 0.9138, 0.1871], ["O", "1a", 0.4688, 0.1056, 0.3141], ["O", "1a", 0.5123, 0.885, 0.683], ["O", "1a", 0.5798, 0.4237, 0.2423], ["O", "1a", 0.5926, 0.747, 0.4142], ["O", "1a", 0.6076, 0.032, 0.8047], ["O", "1a", 0.6789, 0.5045, 0.8899], ["O", "1a", 0.7386, 0.4135, 0.5876], ["O", "1a", 0.7458, 0.9455, 0.0941], ["O", "1a", 0.8008, 0.6117, 0.0276], ["O", "1a", 0.8906, 0.6726, 0.518], ["O", "1a", 0.9047, 0.2612, 0.0612], ["O", "1a", 0.9152, 0.1882, 0.4213], ["O", "1a", 0.9416, 0.0962, 0.742]], "relaxed_in": "r²SCAN+U (U = 2.5 eV on Fe and 1.4 eV on Ti)", "starting_structure": "a calculated one from the Materials Project"}, "values": {"band_gap_eV": 1.86, "gap_type": "between opposite spins", "valence_top_at": "zone-boundary point k = (0.5, 0.5, 0.5)", "conduction_bottom_at": "zone-boundary point k = (0.5, 0, 0.5)", "least_direct_gap_eV": 1.88, "least_direct_gap_at": "zone-boundary point k = (0.5, 0.5, 0.5)", "band_gap_with_spin_orbit_eV": 1.86, "sizes_of_the_largest_moments_within_atomic_spheres_μB": {"Fe": 3.56, "Ti": 0.72}}, "ground_state": {"method": "r²SCAN+U", "program": "dft", "energy_above_hull_meV_per_atom": 53, "band_gap_eV": 0.99, "band_gap_with_spin_orbit_eV": 0.99, "magnetic_order": "ferromagnetic", "kind_of_order_is_decided_in_this_method": false}, "notes_on_the_results": {"notes": ["Those differ slightly, which adds to the error of any difference between the runs, and can by itself fail a check.", "The valence top is in the majority spin, and the conduction bottom in the other.", "HSE06's result is from a start with the d or f orbitals filled another way.", "From the usual start a spin shrank or turned over, and the run ended within 1 meV per atom of it, with no atom moved.", "Spin–orbit coupling doesn't change the gap in r²SCAN+U on this structure, and so is taken not to change HSE06's.", "The remaining notes are on the crystal's structure and ground state.", "The crystal's relaxation began in space group R3 with 36 atoms in the primitive cell, and didn't keep that symmetry.", "The magnetic order is undecided, since the lowest states are too close to rank with confidence."]}, "run_times": {"this_property": ["HSE06 single point with band energies (36 atoms, 3×3×3 k-mesh, bands at 9 k-points, spin-polarised): 44 min on 32 vCPUs (AMD EPYC).", "PBEsol+U single point, 2 runs (36 atoms, 8 k-points, spin-polarised): 35 to 57 s each on 4 vCPUs (AMD EPYC).", "PBEsol+U search for the lowest filling of the orbitals (36 atoms, 8 k-points, spin-polarised, light settings): 11 min on 4 vCPUs (AMD EPYC).", "HSE06 single point with band energies (36 atoms, 3×3×3 k-mesh, bands at 9 k-points, spin-polarised): 3.0 min on 32 vCPUs (AMD EPYC).", "Together these used 26 vCPU-hours."]}}